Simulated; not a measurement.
{"formula": "YRhGe2", "space_group": "Immm", "property": "vacancy", "of": {"defect": "Ge vacancy", "site": ["Ge", "4i", 0, 0, 0.4214], "charge": 0}, "method": {"name": "r²SCAN supercell, relaxed in a fixed cell", "program": "dft", "known_error": "In 25 pure metals the vacancy's energy was 0.3 eV from the measured one on average and up to 1.1 eV off; no alloy or metallic compound was checked, and of magnetic compounds only two oxides, whose O vacancies were 0.3 and 0.9 eV too high."}, "notes": ["It is in a supercell of 48 atoms that repeats every 9.4 Å.", "In the compound the chemical potential of Ge is at most its element's, and wherever it is lower, the vacancy costs less by as much.", "An element's sites are numbered in the order in which the structure lists them."], "caution": "The crystal's structure or ground state is in some doubt; see the notes after the results.", "structure": {"cell": {"a": 4.271, "b": 8.854, "c": 15.916}, "sites": [["Y", "4g", 0, 0.2364, 0], ["Y", "4i", 0, 0, 0.206], ["Rh", "8l", 0, 0.2481, 0.3534], ["Ge", "4i", 0, 0, 0.4214], ["Ge", "4j", 0.5, 0, 0.0773], ["Ge", "8l", 0, 0.3464, 0.1983]], "relaxed_in": "r²SCAN", "starting_structure": "a calculated one from the Open Quantum Materials Database"}, "values": {"formation_energy_with_its_atom_put_in_its_element_eV": 2.19, "the_same_with_no_atom_moved_eV": 2.35, "element_as": "Ge (space group Fd-3m)", "change_of_net_moment_muB": 0.0}, "ground_state": {"method": "r²SCAN", "program": "dft", "energy_above_hull_meV_per_atom": 0, "magnetic_order": "none"}, "notes_on_the_results": {"notes": ["Of the sites that DFT relaxed, the cheapest is Ge1.", "Relaxing moves the nearest atoms: 2 Rh by 0.13 Å outwards on average; 1 Ge by 0.07 Å inwards.", "A learned potential (PET-OMat) gave DFT its first guesses. It also pushed the atoms around this vacancy to look for other minima, and the lowest that it reached in that way led DFT to a higher form. Also relaxed: Ge3, 0.10 eV higher (its largest move is Ge's 0.24 Å); Ge1 from a pushed guess, 0.38 eV higher (its largest move is Rh's 1.93 Å and its shortest new contact is Ge–Rh at 2.49 Å); Ge2, 0.83 eV higher (its largest move is Ge's 0.33 Å). Part of that comparison is only on the relaxation's coarser k-points.", "The remaining notes are on the crystal's structure and ground state.", "Learned potentials relaxed some other structures of this formula and put them higher, and DFT didn't calculate them, so one may still be lower."]}, "run_times": {"this_property": ["The learned potential PET-OMat, relaxations of a supercell with a vacancy (47 atoms, 3 defect positions): 62 s on 16 vCPUs (AMD EPYC).", "r²SCAN relaxation in a fixed cell, 6 runs (3×3×3 k-mesh): from 58 s (48 atoms, 4 steps) to 1.9 min (47 atoms, 9 steps) on 16 vCPUs (AMD EPYC), summing to 8.3 min.", "r²SCAN single point, 16 runs: from 42 s (47 atoms, 3×3×3 k-mesh) to 3.2 min (47 atoms, 160 k-points) on 16 vCPUs (AMD EPYC), summing to 25 min.", "r²SCAN single point (16 atoms, 81 k-points): 30 s on 4 vCPUs (AMD EPYC).", "Together these used 9.3 vCPU-hours.", "Its runs, timed or not, include those on the perfect crystal, but not any shared ones behind its element's energy."]}}